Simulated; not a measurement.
{"formula": "Ca3AsCl3", "space_group": "Pm-3m", "property": "large polarons", "method": {"name": "r²SCAN+rVV10, by Fröhlich's model and Feynman's solution of it, from the band masses, the Born charges and the vibrations at Γ, with the response to a field in r²SCAN", "program": "dft", "known_error": "In our tests on six simple semiconductors and halides, the electrons' coupling lay within 20% of the value that follows from measurements in five (listed by Devreese, arXiv:cond-mat/0004497) and was half of it in CuCl (whose measured phonon we took from memory), and holes, edges of d or f bands and compounds of Pb, Bi or Po weren't tested."}, "notes": ["Spin–orbit coupling is left out. Where an edge is made of the levels of As, other than s levels, it can change that carrier's mass severalfold, and the other values change with the mass.", "Masses are in electron masses, at the polar phonons' energy from each band edge, and α is the Fröhlich coupling. The model leaves out short-range forces, which can trap a carrier whatever its α.", "The remaining notes are on the crystal's structure and ground state.", "The gap in r²SCAN+rVV10 is typically 20 to 30% too narrow, by our tests."], "structure": {"cell": {"a": 5.716}, "sites": [["Ca", "3c", 0, 0.5, 0.5], ["As", "1b", 0.5, 0.5, 0.5], ["Cl", "3d", 0.5, 0, 0]], "relaxed_in": "r²SCAN+rVV10", "starting_structure": "a calculated one from the Materials Project"}, "values": {"electron_frohlich_coupling": 1.99, "electron_polaron_binding_meV": 69, "electron_polaron_mass_m_e": 0.8, "hole_frohlich_coupling": 1.93, "hole_polaron_binding_meV": 67, "hole_polaron_mass_m_e": 0.77, "mean_longitudinal_polar_phonon_meV": 34}, "ground_state": {"method": "r²SCAN+rVV10", "program": "dft", "energy_above_hull_meV_per_atom": 0, "magnetic_order": "none"}, "notes_on_the_results": {"notes": ["ε∞ is 4.12 and ε₀ is 9.33, and 1/ε∞ − 1/ε₀, as a mean over directions, is 0.135. The longitudinal polar modes that screen most lie between 27 and 38 meV.", "Electrons, at Γ: the conductivity mass is 0.54, and α uses ⟨√m⟩² = 0.53, over 3 bands. Summed over the polar modes, α is 1.99, and with a mean phonon of 34 meV the length √(ħ/2mω) is 14.6 Å. The polaron is bound by 69.0 meV, and its mass is 0.80. The bands' mixing, which is left out, would make the polaron heavier. By direction and band, the masses run from about 0.32 to 1.8 or more, so one mass stands for them only roughly.", "Holes, at Γ: the conductivity mass is 0.53, and α uses ⟨√m⟩² = 0.50, over 3 bands. Summed over the polar modes, α is 1.93, and with a mean phonon of 34 meV the length √(ħ/2mω) is 15.0 Å. The polaron is bound by 67.0 meV, and its mass is 0.77. The bands' mixing, which is left out, would make the polaron heavier. By direction and band, the masses run from about 0.25 to 0.74 or more, so one mass stands for them only roughly."]}, "run_times": {"this_property": ["r²SCAN+rVV10 finite-difference Γ-point phonons with their ground state (7 atoms, 5×5×5 k-mesh): 16 s on 16 vCPUs (AMD EPYC).", "r²SCAN DFPT permittivity and Born charges with their ground state (7 atoms, 5×5×5 k-mesh, further k-points of its own for the field's response): 20 s on 4 vCPUs (AMD EPYC).", "r²SCAN+rVV10 single point with band energies (7 atoms, 54 k-points, bands at 49 k-points): 10 s on 4 vCPUs (AMD EPYC).", "Together these used 6.3 vCPU-minutes."]}}